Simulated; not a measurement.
{"subject": "Diffusion of Ni as an interstitial, at charge 0, along the Σ3 (111)[1-10] symmetric tilt boundary of Si (diamond)", "series": ["Interstitials diffusing along the Σ3 (111)[1-10] symmetric tilt boundary of Si (diamond), in which the moving element or its charge changes", "Diffusion of Ni as an interstitial, at charge 0, along grain boundaries of Si (diamond), in which the boundary changes"], "method": "Plane-wave PAW r²SCAN, at a cutoff of 480 eV, with no spin–orbit coupling, zero-point energy, tunnelling or entropy. The periodic cell has 180 sites and one defect, 11.5 Å from its images. Its size is fixed, as are the atoms at its second boundary, 15.7 Å away. The perfect crystal's cell has 216 sites, and meshes that are about as dense. A learned potential proposed the defect's forms and the hops between them, some of several atoms at once, within about 4.5 Å of the boundary. An optimiser of ours then relaxed on r²SCAN's forces the forms that might be lowest, and the forms and saddles of the lowest routes, aiming at 0.03 eV/Å, on 4 k-points and with a Gaussian smearing of 0.01 eV. Those runs had no spin. Hops in which atoms pass from site to site in a ring round the cell were left out. Each relaxed hop was traced from end to end, in steps that move no atom by more than about 0.7 Å, so a short one may have no points but its ends and its top. No frequencies were calculated. Each energy is a single point on 4 k-points, with a search for lower electronic states, extrapolated from a smearing of 0.01 eV. In the hybrids that search is the program's lighter one. The other methods are such single points on r²SCAN's deciding structures, on 4 k-points, scaled to their own volume of Si: HSE06 (360 eV, lengths × 0.999), DD-PBE0 (360 eV, lengths × 1.0024) and PBEsol (360 eV, lengths × 0.9978). Lengths, charges and moments are r²SCAN's. DD-PBE0 is a dielectric-dependent hybrid, whose share of exact exchange, 0.085, is one over r²SCAN's electronic permittivity of the host. Levels are means over the k-points, counted from the perfect crystal's valence edge. One with little share near the defect is the host's. A route is a chain of hops that carries Ni on without end, at least partly along the named direction, and its migration barrier is its highest point over that defect's lowest form. Each migration barrier counts from the lowest state in its own cell, so where the boundary binds the mover it can have a higher one than the crystal and still carry more.", "known_errors": "In random cases with a gap, a second search, twice as hard and on another potential, changed the easiest direction's value by 0.14 eV on average (10% of the mean value), and by over 0.1 eV in 2 of 12, and the other direction's by 0.05 eV on average (3% of the mean value), and by over 0.1 eV in 1 of 10. In tests, mostly of metals' grain boundaries, a new search in a cell of about twice the area changed the easiest direction's value by 0.15 eV on average (8% of the mean value), and by over 0.1 eV in 7 of 12, and the other direction's by 0.13 eV on average (6% of the mean value), and by over 0.1 eV in 3 of 11. One ordered boundary or interface at 0 K isn't a real one, which is more disordered and has many routes.", "lab_check": "Too few measurements could be compared to pass or fail our migration barriers in semiconductors. The mean error of r²SCAN was 1.39 eV for 5 activation energies of guests in polycrystalline Si, two of them of one guest (51% of their size, with 4 of ours too low). A dopant's measured one includes the cost of forming the defect that carries it, which a migration barrier doesn't. Counted instead from the dopant on its site, as we did only afterwards, As's two values are 30 and 33% too low.", "clean_boundary": {"method": "r²SCAN", "crystal": "diamond", "sigma": 3, "disorientation_deg": 60.0, "energy_J_m2": 0.018, "excess_volume_A": 0.02, "roomiest_hole_radius_A": 2.52, "roomiest_hole_radius_in_the_bulk_A": 2.36, "repeat_in_coincidence_cells": 1, "found_by": "A search of 1,403 trials on interatomic potentials, ranked by the learned PET-MAD, varied the grains' slide, the boundary's number of atoms and its repeat, at the crystal's composition. r²SCAN relaxed the lowest candidates, and this is the lowest of those that ended soundly, or the simplest that ties with it."}, "gap_of_the_perfect_crystal_eV": {"r²SCAN": 0.77, "HSE06": 1.14, "DD-PBE0": 0.99, "PBEsol": 0.47}, "in_the_perfect_crystal": [{"defect": "Ni as an interstitial", "searched": {"PET-MAD": {"starts": 47, "forms": 1, "paths": 4}, "r²SCAN": {"forms": 1, "paths": 1}}, "forms": [{"form": "A", "Ni": {"neighbours_A": {"Si": [2.29, 2.29, 2.29, 2.35, 2.36, 2.36]}, "next_atom_beyond_those_A": 3.21, "Voronoi_volume_A3": 15.1, "Bader_charge_e": -0.26}, "levels": {"r²SCAN": {"highest_filled": {"eV": -0.05, "share_near_the_defect": 0.23}, "lowest_empty": {"eV": 0.94, "share_near_the_defect": 0.07}}, "HSE06": {"highest_filled": {"eV": -0.05, "share_near_the_defect": 0.21}, "lowest_empty": {"eV": 1.31, "share_near_the_defect": 0.06}}}, "over_the_lowest_form_eV": {"r²SCAN": 0.0}}], "main_hops": [{"hop": 1, "between_forms": ["A", "A"], "atoms_that_move_A": [["Ni", 1.96]], "Ni_at_the_top": {"neighbours_A": {"Si": [2.33, 2.33, 2.46, 2.47, 2.52, 2.71, 2.72, 2.72, 2.72, 2.92]}, "next_atom_beyond_those_A": 4.33, "Voronoi_volume_A3": 14.7, "Bader_charge_e": -0.05}, "levels": {"r²SCAN": {"highest_filled": {"eV": -0.09, "share_near_the_defect": 0.23}, "lowest_empty": {"eV": 0.91, "share_near_the_defect": 0.13}}, "HSE06": {"highest_filled": {"eV": -0.11, "share_near_the_defect": 0.12}, "lowest_empty": {"eV": 1.3, "share_near_the_defect": 0.1}}}, "top_over_its_two_ends_eV": {"r²SCAN": [0.13, 0.13]}, "top_over_the_lowest_form_eV": {"r²SCAN": 0.13}}], "lowest_route_in_any_direction": {"hops_in_a_repeat": 2, "repeat_A": 3.85, "highest_hop": 1, "migration_barrier_eV": {"r²SCAN": 0.13, "HSE06": 0.13, "DD-PBE0": 0.1, "PBEsol": 0.05}}}], "at_the_boundary": [{"defect": "Ni as an interstitial", "searched": {"PET-MAD": {"starts": 65, "forms": 5, "paths": 23}, "r²SCAN": {"forms": 3, "paths": 2, "further_tops_looked_at": 3}}, "forms": [{"form": "A", "Ni": {"height_A": 0.0, "neighbours_A": {"Si": [2.22, 2.22, 2.48, 2.48, 2.48, 2.48, 2.48, 2.48]}, "next_atom_beyond_those_A": 4.31, "Voronoi_volume_A3": 14.5, "Bader_charge_e": -0.29}, "levels": {"r²SCAN": {"highest_filled": {"eV": -0.07, "share_near_the_defect": 0.41}, "lowest_empty": {"eV": 1.01, "share_near_the_defect": 0.04}}, "HSE06": {"highest_filled": {"eV": -0.1, "share_near_the_defect": 0.33}, "lowest_empty": {"eV": 1.38, "share_near_the_defect": 0.03}}}, "over_the_lowest_form_eV": {"r²SCAN": 0.0}}, {"form": "B", "Ni": {"height_A": 4.36, "neighbours_A": {"Si": [2.29, 2.29, 2.29, 2.37, 2.37, 2.37]}, "next_atom_beyond_those_A": 3.15, "Voronoi_volume_A3": 15.1, "Bader_charge_e": -0.25}, "levels": {"r²SCAN": {"highest_filled": {"eV": -0.07, "share_near_the_defect": 0.38}, "lowest_empty": {"eV": 0.99, "share_near_the_defect": 0.07}}}, "over_the_lowest_form_eV": {"r²SCAN": 0.32}}, {"form": "C", "Ni": {"height_A": 3.24, "neighbours_A": {"Si": [2.29, 2.29, 2.3, 2.34, 2.35, 2.35]}, "next_atom_beyond_those_A": 3.25, "Voronoi_volume_A3": 15.1, "Bader_charge_e": -0.27}, "levels": {"r²SCAN": {"highest_filled": {"eV": -0.06, "share_near_the_defect": 0.32}, "lowest_empty": {"eV": 0.98, "share_near_the_defect": 0.08}}}, "over_the_lowest_form_eV": {"r²SCAN": 0.34}}], "main_hops": [{"hop": 1, "between_forms": ["C", "C"], "atoms_that_move_A": [["Ni", 2.34]], "Ni_at_the_top": {"height_A": 2.92, "neighbours_A": {"Si": [2.29, 2.34, 2.48, 2.48, 2.49, 2.68, 2.69, 2.76, 2.76, 2.97]}, "next_atom_beyond_those_A": 4.31, "Voronoi_volume_A3": 14.7, "Bader_charge_e": -0.06}, "levels": {"r²SCAN": {"highest_filled": {"eV": -0.09, "share_near_the_defect": 0.43}, "lowest_empty": {"eV": 0.98, "share_near_the_defect": 0.13}}, "HSE06": {"highest_filled": {"eV": -0.14, "share_near_the_defect": 0.24}, "lowest_empty": {"eV": 1.36, "share_near_the_defect": 0.08}}}, "top_over_its_two_ends_eV": {"r²SCAN": [0.11, 0.11]}, "top_over_the_lowest_form_eV": {"r²SCAN": 0.45}}, {"hop": 2, "between_forms": ["C", "B"], "atoms_that_move_A": [["Ni", 1.41]], "Ni_at_the_top": {"height_A": 3.63, "neighbours_A": {"Si": [2.32, 2.33, 2.46, 2.49, 2.51, 2.68, 2.69, 2.75, 2.76, 2.95]}, "next_atom_beyond_those_A": 4.3, "Voronoi_volume_A3": 14.7, "Bader_charge_e": -0.06}, "levels": {"r²SCAN": {"highest_filled": {"eV": -0.08, "share_near_the_defect": 0.44}, "lowest_empty": {"eV": 0.97, "share_near_the_defect": 0.15}}, "HSE06": {"highest_filled": {"eV": -0.14, "share_near_the_defect": 0.23}, "lowest_empty": {"eV": 1.35, "share_near_the_defect": 0.11}}}, "top_over_its_two_ends_eV": {"r²SCAN": [0.12, 0.14]}, "top_over_the_lowest_form_eV": {"r²SCAN": 0.46}}], "lowest_route_along_[1-10]": {"hops_in_a_repeat": 3, "repeat_A": {"[1-10]": 1.92, "[11-2]": 3.33}, "highest_hop": 2, "migration_barrier_eV": {"r²SCAN": 0.46, "HSE06": 0.4, "DD-PBE0": 0.4, "PBEsol": 0.42}}, "lowest_route_along_[11-2]": {"hops_in_a_repeat": 3, "repeat_A": {"[1-10]": 1.92, "[11-2]": 3.33}, "highest_hop": 2, "migration_barrier_eV": {"r²SCAN": 0.46, "HSE06": 0.4, "DD-PBE0": 0.4, "PBEsol": 0.42}}}], "result": {"in the perfect crystal": {"migration_barrier_eV": {"r²SCAN": 0.13, "HSE06": 0.13, "DD-PBE0": 0.1, "PBEsol": 0.05}}, "along [1-10]": {"migration_barrier_eV": {"r²SCAN": 0.46, "HSE06": 0.4, "DD-PBE0": 0.4, "PBEsol": 0.42}}, "along [11-2]": {"migration_barrier_eV": {"r²SCAN": 0.46, "HSE06": 0.4, "DD-PBE0": 0.4, "PBEsol": 0.42}}, "segregation_energy_eV_negative_if_bound": {"r²SCAN": -0.34, "HSE06": -0.27, "DD-PBE0": -0.3, "PBEsol": -0.38}, "easiest_top_over_the_lowest_state_in_the_perfect_crystal_eV": {"r²SCAN": 0.12, "HSE06": 0.13, "DD-PBE0": 0.09, "PBEsol": 0.04}, "easiest_direction_less_the_perfect_crystal_eV": {"r²SCAN": 0.34, "HSE06": 0.27, "DD-PBE0": 0.3, "PBEsol": 0.37}, "agreement": "The methods agree on the sign. In r²SCAN, HSE06, DD-PBE0 and PBEsol the migration barrier is higher along the boundary. They span 0.10 eV, or 27% of the largest.", "with_the_segregation_energy_counted": {"about": "That difference plus the segregation energy is the change in the activation energy of the flux that this defect carries, while it's dilute and in equilibrium with the perfect crystal. A strongly bound one soon fills its sites, and then gains less. Another defect may carry more.", "easiest_direction_less_the_perfect_crystal_eV": {"r²SCAN": -0.01, "HSE06": -0.01, "DD-PBE0": -0.01, "PBEsol": -0.01}, "agreement": "In r²SCAN, HSE06, DD-PBE0 and PBEsol the difference is within 0.05 eV of zero."}, "log10_rates": {"about": "The common logarithm of (kT/h) exp(−E/kT), per second, with that migration barrier as E. The prefactor is assumed, and entropies and correlation are left out, so it may be off by a few powers of ten. It's for a defect that is already there.", "at_400_C": {"easiest direction": {"r²SCAN": 9.7, "HSE06": 10.2, "DD-PBE0": 10.2, "PBEsol": 10.0, "spread": 0.5}, "perfect crystal": {"r²SCAN": 12.2, "HSE06": 12.2, "DD-PBE0": 12.4, "PBEsol": 12.8, "spread": 0.6}}, "at_1000_C": {"easiest direction": {"r²SCAN": 11.6, "HSE06": 11.8, "DD-PBE0": 11.8, "PBEsol": 11.8, "spread": 0.2}, "perfect crystal": {"r²SCAN": 12.9, "HSE06": 12.9, "DD-PBE0": 13.0, "PBEsol": 13.2, "spread": 0.3}}}}, "structures": {"of": "Ni as an interstitial, at the boundary, relaxed in r²SCAN", "cell_A": [[11.549, 0.0, 0.0], [5.7745, 10.0017, 0.0], [0.0, 0.0, 31.4711]], "boundary_at_z_A": 15.74, "symbols": "Si Si Si Si Si Si Si Si Si Si Si Si Si Si Si Si Si Si Si Si Si Si Si Si Si Si Si Si Si Si Si Si Si Si Si Si Si Si Si Si Si Si Si Si Si Si Si Si Si Si Si Si Si Si Si Si Si Si Si Si Si Si Si Si Si Si Si Si Si Si Si Si Si Si Si Si Si Si Si Si Si Si Si Si Si Si Si Si Si Si Si Si Si Si Si Si Si Si Si Si Si Si Si Si Si Si Si Si Si Si Si Si Si Si Si Si Si Si Si Si Si Si Si Si Si Si Si Si Si Si Si Si Si Si Si Si Si Si Si Si Si Si Si Si Si Si Si Si Si Si Si Si Si Si Si Si Si Si Si Si Si Si Si Si Si Si Si Si Si Si Si Si Si Si Si Si Si Si Si Si Ni", "lowest_form_A": [[3.85, 1.11, 1.19], [1.92, 0.0, 1.98], [1.92, 0.0, 29.49], [3.85, 1.11, 30.28], [5.77, 4.44, 1.19], [3.85, 3.33, 1.98], [3.85, 3.33, 29.49], [5.77, 4.44, 30.28], [7.7, 7.78, 1.19], [5.77, 6.67, 1.98], [5.77, 6.67, 29.49], [7.7, 7.78, 30.28], [7.7, 1.11, 1.19], [5.77, 0.0, 1.98], [5.77, 0.0, 29.49], [7.7, 1.11, 30.28], [9.62, 4.44, 1.19], [7.7, 3.33, 1.98], [7.7, 3.33, 29.49], [9.62, 4.44, 30.28], [11.55, 7.78, 1.19], [9.62, 6.67, 1.98], [9.62, 6.67, 29.49], [11.55, 7.78, 30.28], [11.55, 1.11, 1.19], [9.62, 0.0, 1.98], [9.62, 0.0, 29.49], [11.55, 1.11, 30.28], [13.47, 4.44, 1.19], [11.55, 3.33, 1.98], [11.55, 3.33, 29.49], [13.47, 4.44, 30.28], [15.4, 7.78, 1.19], [13.47, 6.67, 1.98], [13.47, 6.67, 29.49], [15.4, 7.78, 30.28], [1.92, 0.0, 4.33], [1.92, 2.22, 5.11], [1.92, 2.23, 7.47], [3.86, 1.12, 8.23], [3.88, 1.13, 10.58], [1.92, 0.0, 11.23], [1.92, -0.0, 13.52], [1.92, 2.16, 14.52], [1.92, 2.16, 16.95], [1.92, -0.0, 17.95], [1.92, 0.0, 20.24], [3.88, 1.13, 20.89], [3.86, 1.12, 23.24], [1.92, 2.23, 24.0], [1.92, 2.22, 26.36], [1.92, 0.0, 27.14], [3.85, 3.34, 4.33], [3.85, 5.56, 5.12], [3.85, 5.56, 7.48], [5.77, 4.44, 8.26], [5.77, 4.45, 10.62], [3.85, 3.33, 11.41], [3.84, 3.32, 13.77], [3.85, 5.56, 14.55], [3.85, 5.56, 16.92], [3.84, 3.32, 17.7], [3.85, 3.33, 20.06], [5.77, 4.45, 20.85], [5.77, 4.45, 23.21], [3.85, 5.56, 24.0], [3.85, 5.56, 26.35], [3.85, 3.34, 27.14], [5.77, 6.67, 4.33], [5.77, 8.89, 5.11], [5.77, 8.89, 7.47], [7.7, 7.77, 8.23], [7.7, 7.75, 10.58], [5.77, 6.67, 11.41], [5.78, 6.68, 13.77], [5.82, 8.92, 14.52], [5.82, 8.92, 16.95], [5.78, 6.68, 17.7], [5.77, 6.67, 20.06], [7.7, 7.75, 20.89], [7.7, 7.77, 23.24], [5.77, 8.89, 24.0], [5.77, 8.89, 26.36], [5.77, 6.67, 27.14], [5.78, 0.0, 4.33], [5.78, 2.22, 5.11], [5.78, 2.23, 7.46], [7.7, 1.11, 8.26], [7.7, 1.11, 10.62], [5.77, -0.0, 11.41], [5.76, 0.0, 13.77], [5.78, 2.22, 14.55], [5.78, 2.22, 16.92], [5.76, 0.0, 17.7], [5.77, -0.0, 20.06], [7.7, 1.11, 20.85], [7.7, 1.11, 23.21], [5.78, 2.23, 24.01], [5.78, 2.22, 26.36], [5.78, 0.0, 27.14], [7.7, 3.33, 4.32], [7.7, 5.55, 5.11], [7.7, 5.55, 7.46], [9.62, 4.44, 8.26], [9.63, 4.45, 10.62], [7.7, 3.33, 11.4], [7.7, 3.33, 13.76], [7.7, 5.55, 14.55], [7.7, 5.55, 16.92], [7.7, 3.33, 17.71], [7.7, 3.33, 20.07], [9.63, 4.45, 20.85], [9.62, 4.45, 23.21], [7.7, 5.55, 24.01], [7.7, 5.55, 26.36], [7.7, 3.33, 27.15], [9.62, 6.67, 4.33], [9.62, 8.89, 5.11], [9.63, 8.89, 7.47], [11.55, 7.78, 8.26], [11.55, 7.78, 10.62], [9.63, 6.67, 11.41], [9.62, 6.68, 13.77], [9.57, 8.92, 14.52], [9.57, 8.92, 16.95], [9.62, 6.68, 17.7], [9.63, 6.67, 20.06], [11.55, 7.78, 20.85], [11.55, 7.78, 23.21], [9.63, 8.89, 24.0], [9.62, 8.89, 26.36], [9.62, 6.67, 27.14], [9.62, 0.0, 4.33], [9.62, 2.22, 5.11], [9.62, 2.23, 7.46], [11.54, 1.12, 8.23], [11.52, 1.13, 10.58], [9.63, -0.0, 11.41], [9.64, 0.0, 13.77], [9.62, 2.22, 14.55], [9.62, 2.22, 16.92], [9.64, 0.0, 17.7], [9.63, -0.0, 20.06], [11.52, 1.13, 20.89], [11.54, 1.12, 23.24], [9.62, 2.23, 24.01], [9.62, 2.22, 26.36], [9.62, 0.0, 27.14], [11.55, 3.34, 4.33], [11.55, 5.56, 5.12], [11.55, 5.56, 7.48], [13.47, 4.44, 8.26], [13.47, 4.44, 10.62], [11.55, 3.33, 11.41], [11.56, 3.32, 13.77], [11.55, 5.56, 14.55], [11.55, 5.56, 16.92], [11.55, 3.32, 17.7], [11.55, 3.33, 20.06], [13.47, 4.44, 20.85], [13.47, 4.44, 23.21], [11.55, 5.56, 24.0], [11.55, 5.56, 26.35], [11.55, 3.34, 27.14], [13.47, 6.67, 4.33], [13.47, 8.89, 5.12], [13.47, 8.89, 7.48], [15.4, 7.78, 8.26], [15.4, 7.78, 10.62], [13.47, 6.67, 11.41], [13.47, 6.67, 13.76], [13.47, 8.89, 14.55], [13.47, 8.89, 16.92], [13.47, 6.67, 17.71], [13.47, 6.67, 20.07], [15.4, 7.78, 20.85], [15.4, 7.78, 23.21], [13.47, 8.89, 24.0], [13.47, 8.89, 26.35], [13.47, 6.67, 27.14], [1.93, 0.0, 15.74]], "top_of_the_easiest_route_A": [[3.85, 1.11, 1.19], [1.92, 0.0, 1.98], [1.92, 0.0, 29.49], [3.85, 1.11, 30.28], [5.77, 4.44, 1.19], [3.85, 3.33, 1.98], [3.85, 3.33, 29.49], [5.77, 4.44, 30.28], [7.7, 7.78, 1.19], [5.77, 6.67, 1.98], [5.77, 6.67, 29.49], [7.7, 7.78, 30.28], [7.7, 1.11, 1.19], [5.77, 0.0, 1.98], [5.77, 0.0, 29.49], [7.7, 1.11, 30.28], [9.62, 4.44, 1.19], [7.7, 3.33, 1.98], [7.7, 3.33, 29.49], [9.62, 4.44, 30.28], [11.55, 7.78, 1.19], [9.62, 6.67, 1.98], [9.62, 6.67, 29.49], [11.55, 7.78, 30.28], [11.55, 1.11, 1.19], [9.62, 0.0, 1.98], [9.62, 0.0, 29.49], [11.55, 1.11, 30.28], [13.47, 4.44, 1.19], [11.55, 3.33, 1.98], [11.55, 3.33, 29.49], [13.47, 4.44, 30.28], [15.4, 7.78, 1.19], [13.47, 6.67, 1.98], [13.47, 6.67, 29.49], [15.4, 7.78, 30.28], [1.93, 0.0, 4.33], [1.93, 2.22, 5.12], [1.93, 2.22, 7.48], [3.85, 1.11, 8.26], [3.85, 1.11, 10.62], [1.93, 0.0, 11.4], [1.93, 0.0, 13.76], [1.93, 2.23, 14.54], [1.93, 2.24, 16.92], [1.94, 0.01, 17.7], [1.91, -0.01, 20.05], [3.83, 1.1, 20.86], [3.84, 1.11, 23.22], [1.92, 2.22, 23.99], [1.92, 2.22, 26.35], [1.92, 0.0, 27.14], [3.85, 3.34, 4.33], [3.85, 5.56, 5.12], [3.85, 5.56, 7.48], [5.78, 4.45, 8.26], [5.78, 4.45, 10.62], [3.85, 3.34, 11.4], [3.85, 3.34, 13.76], [3.85, 5.56, 14.55], [3.86, 5.57, 16.93], [3.86, 3.34, 17.71], [3.83, 3.32, 20.07], [5.76, 4.4, 20.87], [5.77, 4.44, 23.22], [3.85, 5.56, 23.99], [3.85, 5.56, 26.35], [3.85, 3.34, 27.14], [5.78, 6.67, 4.33], [5.78, 8.89, 5.12], [5.78, 8.89, 7.48], [7.7, 7.78, 8.26], [7.7, 7.78, 10.62], [5.78, 6.67, 11.4], [5.78, 6.66, 13.76], [5.77, 8.89, 14.53], [5.8, 8.9, 16.92], [5.79, 6.68, 17.73], [5.78, 6.6, 20.09], [7.69, 7.76, 20.84], [7.7, 7.78, 23.2], [5.78, 8.89, 24.0], [5.77, 8.89, 26.35], [5.77, 6.67, 27.14], [5.78, 0.0, 4.33], [5.78, 2.22, 5.12], [5.78, 2.22, 7.48], [7.7, 1.11, 8.26], [7.7, 1.11, 10.62], [5.78, 0.0, 11.4], [5.78, 0.0, 13.76], [5.78, 2.22, 14.55], [5.78, 2.23, 16.92], [5.79, 0.0, 17.71], [5.75, -0.01, 20.07], [7.65, 1.12, 20.87], [7.69, 1.11, 23.22], [5.77, 2.22, 24.01], [5.77, 2.22, 26.36], [5.77, -0.0, 27.14], [7.7, 3.34, 4.33], [7.7, 5.56, 5.12], [7.7, 5.56, 7.48], [9.63, 4.45, 8.26], [9.63, 4.45, 10.62], [7.7, 3.34, 11.4], [7.7, 3.34, 13.76], [7.7, 5.56, 14.55], [7.71, 5.57, 16.93], [7.71, 3.34, 17.71], [7.7, 3.34, 20.07], [9.62, 4.44, 20.85], [9.62, 4.44, 23.21], [7.7, 5.56, 23.99], [7.7, 5.56, 26.35], [7.7, 3.33, 27.14], [9.62, 6.67, 4.33], [9.62, 8.89, 5.12], [9.63, 8.89, 7.48], [11.55, 7.78, 8.26], [11.55, 7.78, 10.62], [9.63, 6.67, 11.4], [9.63, 6.67, 13.76], [9.63, 8.89, 14.54], [9.64, 8.89, 16.92], [9.63, 6.67, 17.71], [9.63, 6.67, 20.06], [11.55, 7.77, 20.85], [11.55, 7.78, 23.21], [9.62, 8.89, 24.0], [9.62, 8.89, 26.35], [9.62, 6.67, 27.14], [9.62, 0.0, 4.33], [9.62, 2.22, 5.12], [9.63, 2.22, 7.48], [11.55, 1.11, 8.26], [11.55, 1.11, 10.62], [9.63, 0.0, 11.4], [9.62, 0.0, 13.76], [9.63, 2.23, 14.55], [9.64, 2.23, 16.93], [9.64, 0.01, 17.73], [9.57, 0.04, 20.09], [11.53, 1.11, 20.84], [11.55, 1.1, 23.2], [9.63, 2.22, 23.99], [9.62, 2.22, 26.35], [9.62, 0.0, 27.14], [11.55, 3.34, 4.33], [11.55, 5.56, 5.12], [11.55, 5.56, 7.48], [13.48, 4.45, 8.26], [13.48, 4.45, 10.62], [11.55, 3.34, 11.4], [11.55, 3.34, 13.76], [11.55, 5.56, 14.54], [11.56, 5.56, 16.92], [11.56, 3.34, 17.71], [11.55, 3.33, 20.06], [13.47, 4.45, 20.85], [13.47, 4.45, 23.21], [11.55, 5.56, 24.0], [11.55, 5.56, 26.35], [11.55, 3.33, 27.14], [13.48, 6.67, 4.33], [13.48, 8.89, 5.12], [13.48, 8.89, 7.48], [15.4, 7.78, 8.26], [15.4, 7.78, 10.62], [13.48, 6.67, 11.4], [13.48, 6.67, 13.76], [13.48, 8.89, 14.55], [13.49, 8.89, 16.93], [13.48, 6.67, 17.71], [13.49, 6.67, 20.06], [15.41, 7.79, 20.84], [15.41, 7.78, 23.2], [13.48, 8.89, 23.99], [13.47, 8.89, 26.35], [13.47, 6.67, 27.14], [5.61, 8.8, 19.36]]}, "run_times": ["search for forms and paths on the learned potential PET-MAD (181 atoms): 1,414 s on 16 vCPUs (AMD EPYC 9755).", "r²SCAN relaxations of forms, paths and saddles in the DFT code, 5 runs (181 atoms): 8 to 58 s each on one H100.", "search for forms and paths on the learned potential PET-MAD, 8 runs (181 to 217 atoms): 1 to 749 s each on 8 vCPUs (AMD EPYC 9755).", "force constants on the learned potential PET-MAD, from which DFT's optimiser starts (181 atoms): 99 s on 8 vCPUs (AMD EPYC 9755).", "r²SCAN single point, with a search for lower electronic states, in the DFT code, 7 runs (181 to 217 atoms): 20 to 30 s each on one H100.", "HSE06 stresses of the perfect crystal, for its lattice, in the DFT code (2 atoms): 7 s on 16 vCPUs (AMD EPYC).", "HSE06 single point, with a search for lower electronic states, in the DFT code, 6 runs (180 to 217 atoms): 25 to 44 s each on one H100.", "r²SCAN electronic permittivity of the perfect crystal (2 atoms): 3 s on 16 vCPUs (AMD EPYC).", "DD-PBE0 stresses of the perfect crystal, for its lattice, in the DFT code (2 atoms): 12 s on 16 vCPUs (AMD EPYC).", "DD-PBE0 single point, with a search for lower electronic states, in the DFT code, 7 runs (180 to 217 atoms): 27 to 42 s each on one H100.", "PBEsol stresses of the perfect crystal, for its lattice, in the DFT code (2 atoms): 3 s on 16 vCPUs (AMD EPYC).", "PBEsol single point, with a search for lower electronic states, in the DFT code, 4 runs (180 to 181 atoms): 339 to 511 s each on 8 vCPUs (AMD EPYC 9755).", "r²SCAN single point, with a search for lower electronic states, in the DFT code, 2 runs (180 to 216 atoms): 492 to 512 s each on 16 vCPUs (AMD EPYC 9755).", "r²SCAN band edges of the perfect crystal (2 atoms): 2 s on 16 vCPUs (AMD EPYC 9755).", "HSE06 band edges of the perfect crystal (2 atoms): 5 s on 16 vCPUs (AMD EPYC).", "DD-PBE0 band edges of the perfect crystal (2 atoms): 5 s on 16 vCPUs (AMD EPYC).", "PBEsol band edges of the perfect crystal (2 atoms): 4 s on 16 vCPUs (AMD EPYC).", "r²SCAN relaxations of forms, paths and saddles in the DFT code, 2 runs (217 atoms): 620 to 1,121 s each on 16 vCPUs (AMD EPYC 9755).", "PBEsol single point, with a search for lower electronic states, in the DFT code, 3 runs (216 to 217 atoms): 13 to 14 s each on one H100.", "HSE06 single point, with a search for lower electronic states, in the DFT code (216 atoms): 28 s on one H200."]}